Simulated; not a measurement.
{"material": "amorphous Ta₈₅Al₁₅ oxide", "family": "amorphous high-κ oxides", "design": {"base": "Ta", "second": "Al", "second_percent": 15, "third": null, "third_percent": 0, "fourth": null, "fourth_percent": 0, "nitrogen": 0}, "nominal_atomic_percent": {"Al": 4.48, "O": 70.15, "Ta": 25.37}, "method": "One cell of this glass, which learned potentials quenched from the melt and DFT then relaxed. One cell's values scatter about the glass's. Springs kept the hot anions from pairing. So fast a quench leaves more disorder than a real glass has, and the composition may really crystallise or unmix. VASP then calculated the cells in r²SCAN+rVV10 at one k-point, without spin. A cell counts as relaxed if no force is over 0.15 eV/Å. A learned potential proposes how the ions follow a strain or a field, and directions in which it slides are pinned. That can leave one cell's modulus a fifth too high. The moduli are Voigt's averages, an upper bound. Neighbours are counted within 1.32 times the cation's usual distance to its three nearest anions, and their means are over the cations. The mean bond length averages each kind of bond's median. The formation energy is from the elements' crystals and molecules, whose runs had their own cutoff and k-meshes, with no correction. The electrons' responses are plain r²SCAN's. The spectrum is of independent electrons on a finer mesh, with the empty bands raised by HSE06's shift. Tauc's line is fitted where α is 30,000 to 200,000 per cm, and no gap is given where it ends well below the cells' lowest transitions. The index is at 633 nm, from ε∞ in a finite field, with that spectrum's dispersion.", "check_against_measurements": {"summary": "Against measurements on dense films and bulk glasses of oxides and oxynitrides, this method's mean error, and its root-mean-square error in a change, were: density 1% low and 5% (45 cases); Young's modulus 18% low and 21% (29 cases); index 1% high and 3% (34 cases); dielectric constant κ 3% low and 37% (76 cases); Tauc gap 13% low and 23% (31 cases, and 1 with no value). Over amorphous materials of all sorts, they were 1% high and 2% for 50 bond lengths, and 1% high and 13% for 53 coordination numbers. No formation energy or thermal conductivity was compared.", "properties": {"density": {"bar": "met", "least_change_taken_as_resolved": "12%"}, "Young's modulus": {"bar": "missed, with an error in a change of 21% (23% among films), against a bar of 11% and 64% for predicting no change", "least_change_taken_as_resolved": "26%"}, "refractive index": {"bar": "missed, with an error in a change of 4.1% among films, against a bar of 3.5% and 19% for predicting no change", "least_change_taken_as_resolved": "7%"}, "dielectric constant κ": {"bar": "missed, with an error in a change of 37% (45% among films), against a bar of 15% and 90% for predicting no change", "least_change_taken_as_resolved": "57%"}, "Tauc gap": {"bar": "missed, with an error in a change of 23%, against a bar of 9% and 39% for predicting no change", "least_change_taken_as_resolved": "26%"}, "mean bond length": {"bar": "missed, with an error in a change of 2.7% among films, against a bar of 2% and 22% for predicting no change", "least_change_taken_as_resolved": "4%"}, "mean coordination number": {"bar": "missed, with an error in a change of 13% (15% among films), against a bar of 10% and 69% for predicting no change", "least_change_taken_as_resolved": "17%"}}}, "atoms_in_the_cell": {"Al": 4, "O": 71, "Ta": 26}, "density_g_per_cm3": 6.775, "youngs_modulus_gpa": 78.06, "mean_coordination": 5.333, "mean_bond_length_angstrom": 1.93, "formation_energy_ev_per_atom": -3.016, "static_dielectric_constant": 16.038, "refractive_index": 2.005, "tauc_gap_ev": 4.737, "bulk_modulus_gpa": 66.951, "shear_modulus_gpa": 29.893, "electronic_dielectric_constant": 3.864, "hse06_gap_between_levels_at_gamma_ev": 4.621, "failures": [], "structure_from_the_learned_potential": {"cubic_cell_side_angstrom": 11.39, "positions_angstrom": {"Al": [[2.503, 8.191, 3.237], [0.922, 7.691, 7.477], [9.983, 9.832, 6.805], [6.266, 6.128, 9.417]], "O": [[6.284, 1.262, 3.349], [5.252, 10.275, 8.479], [2.453, 2.674, 4.451], [4.721, 2.051, 1.499], [9.405, 6.496, 4.178], [1.84, 4.409, 9.142], [4.287, 1.193, 5.499], [0.212, 5.434, 11.106], [10.869, 0.16, 7.34], [10.934, 0.174, 2.807], [1.657, 9.752, 3.626], [1.302, 10.586, 9.889], [6.258, 1.572, 7.316], [2.192, 1.295, 8.186], [2.154, 4.304, 2.291], [9.903, 11.327, 10.981], [6.668, 4.311, 5.854], [7.63, 7.093, 2.029], [2.397, 7.322, 8.384], [0.164, 9.83, 0.995], [6.632, 7.147, 5.037], [10.749, 3.612, 2.054], [8.258, 1.103, 8.923], [9.365, 2.716, 6.842], [4.685, 3.781, 3.734], [3.993, 3.21, 7.119], [4.75, 6.086, 1.74], [0.643, 7.172, 5.852], [2.849, 2.076, 10.738], [5.406, 5.059, 8.364], [7.857, 6.658, 9.012], [0.38, 4.701, 4.291], [0.981, 7.907, 10.676], [9.409, 8.166, 7.208], [8.923, 5.516, 6.488], [0.403, 2.819, 11.041], [1.441, 1.85, 1.959], [7.36, 4.893, 3.264], [11.322, 6.645, 8.504], [3.101, 6.166, 10.908], [9.187, 9.379, 2.585], [3.475, 8.878, 10.433], [7.359, 3.57, 8.652], [2.904, 10.924, 0.6], [0.782, 7.407, 3.017], [5.713, 8.634, 0.949], [8.901, 5.252, 0.609], [4.845, 8.071, 6.854], [7.613, 10.083, 9.121], [1.557, 0.399, 5.882], [9.221, 2.809, 10.812], [9.775, 4.715, 9.061], [8.513, 0.878, 1.75], [11.234, 1.919, 4.597], [8.46, 10.758, 6.699], [6.998, 3.433, 1.141], [10.714, 10.004, 5.164], [1.1, 3.097, 6.65], [6.565, 0.739, 11.273], [5.944, 10.383, 6.017], [3.381, 0.585, 2.999], [2.768, 9.858, 7.595], [0.231, 9.303, 7.59], [2.894, 8.257, 1.417], [8.043, 9.945, 0.523], [5.211, 7.529, 9.624], [6.181, 5.941, 11.199], [3.975, 8.828, 4.17], [3.015, 6.515, 3.929], [11.103, 2.289, 8.652], [6.574, 9.433, 3.58]], "Ta": [[0.566, 11.002, 4.314], [4.511, 1.804, 3.761], [4.177, 8.792, 8.46], [9.394, 6.475, 8.017], [10.441, 4.065, 0.261], [1.304, 10.861, 8.081], [6.866, 11.167, 7.532], [2.74, 2.089, 6.306], [1.753, 9.388, 0.123], [9.894, 10.73, 1.48], [4.454, 7.491, 0.138], [3.019, 1.273, 1.085], [7.222, 5.344, 1.32], [5.502, 8.798, 5.133], [1.47, 2.672, 9.539], [10.985, 1.937, 6.582], [9.124, 2.966, 8.901], [0.796, 3.1, 3.275], [6.824, 1.643, 1.527], [11.292, 6.504, 4.315], [8.103, 11.292, 10.4], [7.746, 5.7, 4.91], [1.525, 6.24, 9.905], [7.36, 8.895, 2.006], [3.665, 5.147, 2.929], [5.923, 3.545, 7.378]]}}, "structure_relaxed_by_dft": {"cubic_cell_side_angstrom": 11.339, "positions_angstrom": {"Al": [[2.514, 8.135, 3.216], [0.976, 7.634, 7.434], [9.935, 9.768, 6.784], [6.247, 6.084, 9.383]], "O": [[6.243, 1.2, 3.313], [5.21, 10.283, 8.449], [2.389, 2.628, 4.387], [4.672, 2.117, 1.516], [9.413, 6.494, 4.201], [1.842, 4.428, 9.078], [4.209, 1.13, 5.485], [0.235, 5.469, 11.102], [10.791, 0.127, 7.333], [10.859, 0.195, 2.782], [1.664, 9.687, 3.622], [1.339, 10.533, 9.851], [6.181, 1.615, 7.288], [2.139, 1.29, 8.106], [2.172, 4.216, 2.227], [9.894, 11.24, 10.867], [6.619, 4.369, 5.878], [7.574, 7.054, 2.14], [2.443, 7.318, 8.371], [0.243, 9.823, 1.011], [6.67, 7.145, 5.034], [10.65, 3.623, 1.961], [8.152, 1.112, 8.872], [9.254, 2.688, 6.8], [4.652, 3.733, 3.806], [3.914, 3.241, 7.026], [4.843, 5.998, 1.796], [0.731, 7.153, 5.798], [2.828, 2.089, 10.629], [5.29, 5.036, 8.398], [7.846, 6.584, 9.002], [0.406, 4.679, 4.208], [0.997, 7.912, 10.62], [9.372, 8.098, 7.214], [8.964, 5.43, 6.511], [0.365, 2.861, 10.937], [1.366, 1.816, 1.849], [7.375, 4.817, 3.304], [11.336, 6.562, 8.453], [3.13, 6.125, 10.921], [9.222, 9.298, 2.556], [3.514, 8.841, 10.39], [7.318, 3.636, 8.609], [2.991, 10.899, 0.555], [0.796, 7.383, 2.923], [5.733, 8.606, 0.968], [8.788, 5.272, 0.614], [4.885, 8.026, 6.844], [7.556, 10.049, 9.114], [1.482, 0.397, 5.847], [9.11, 2.721, 10.775], [9.763, 4.672, 9.254], [8.485, 0.872, 1.653], [11.138, 1.924, 4.548], [8.403, 10.685, 6.69], [6.929, 3.438, 1.13], [10.638, 9.937, 5.129], [1.026, 3.096, 6.614], [6.459, 0.719, 11.227], [5.888, 10.375, 6.0], [3.305, 0.58, 2.952], [2.771, 9.822, 7.518], [0.234, 9.223, 7.563], [2.944, 8.217, 1.416], [8.043, 9.879, 0.513], [5.242, 7.522, 9.574], [6.125, 5.956, 11.156], [3.982, 8.74, 4.156], [2.97, 6.437, 3.909], [10.999, 2.279, 8.583], [6.578, 9.448, 3.593]], "Ta": [[0.546, 10.94, 4.275], [4.469, 1.755, 3.752], [4.16, 8.754, 8.425], [9.4, 6.415, 8.027], [10.305, 4.112, 0.145], [1.292, 10.792, 8.04], [6.812, 11.15, 7.526], [2.673, 2.088, 6.234], [1.831, 9.36, 0.134], [9.889, 10.666, 1.422], [4.513, 7.438, 0.139], [3.002, 1.309, 1.042], [7.116, 5.332, 1.389], [5.508, 8.764, 5.127], [1.44, 2.688, 9.452], [10.882, 1.902, 6.535], [9.036, 2.937, 8.86], [0.724, 3.077, 3.165], [6.781, 1.636, 1.513], [11.304, 6.491, 4.263], [8.052, 11.26, 10.394], [7.772, 5.68, 4.918], [1.552, 6.223, 9.907], [7.372, 8.865, 2.043], [3.659, 5.068, 2.927], [5.834, 3.57, 7.355]]}}, "run_times": ["melt and quench on the learned potential PET-MAD-S 1.6 (with VASP's single points, to correct its pressure), 6 runs (100 to 101 atoms): 7,404 to 11,068 s each on 4 vCPUs (AMD EPYC).", "r²SCAN+rVV10 relaxation in VASP, 6 runs (100 to 101 atoms): 428 to 1,124 s each on 16 vCPUs (AMD EPYC, Intel Xeon).", "r²SCAN response to a field in VASP, 4 runs (100 to 101 atoms): 1,530 to 2,588 s each on 16 vCPUs (AMD EPYC).", "r²SCAN+rVV10 force constants in VASP, 4 runs (100 to 101 atoms): 504 to 894 s each on 16 vCPUs (AMD EPYC).", "r²SCAN+rVV10 elastic constants in VASP, 6 runs (100 to 101 atoms): 626 to 2,433 s each on 16 vCPUs (AMD EPYC, Intel Xeon).", "HSE06 levels in VASP, 4 runs (100 to 101 atoms): 233 to 467 s each on 16 vCPUs (AMD EPYC).", "r²SCAN optical spectrum in VASP, 4 runs (100 to 101 atoms): 417 to 936 s each on 16 vCPUs (AMD EPYC)."]}